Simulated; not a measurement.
{"formula": "C8H20Br2CoN4O4", "space_group": "P2_1/c", "property": "effective masses", "method": {"name": "r²SCAN+rVV10 without spin–orbit coupling or phonons, as the bare bands' conductivity masses, averaged over each edge's carriers at 300 K", "program": "The DFT code and BoltzTraP2 26.3.1"}, "notes": ["A carrier's mass is the harmonic mean over directions.", "The distance to the next band is the least at one k-point, among the states within 0.1 eV of the edge.", "The moments are held in their order, which a real crystal may have lost at 300 K. Another order, even of nearly the same energy, can halve or double a heavy mass.", "Values are capped at 50 mₑ. A heavier mass is only rough, and the interpolation's noise can make it far too light.", "The remaining notes are on the crystal's structure and ground state.", "Without a U, the gap in r²SCAN+rVV10 of a compound with moments on an open d shell can be several times too narrow.", "r²SCAN+rVV10 can choose the wrong magnetic order, or give one to a crystal that really has none."], "caution": "Some of these results are doubtful; see the notes after them.", "structure": {"cell": {"a": 7.534, "b": 11.943, "c": 8.761, "beta": 89.95}, "sites": [["N", "4e", 0.1144, 0.1637, 0.0097], ["N", "4e", 0.2118, 0.5645, 0.3675], ["H", "4e", 0.0568, 0.7031, 0.6356], ["H", "4e", 0.0773, 0.5843, 0.1743], ["H", "4e", 0.2855, 0.1366, 0.493], ["H", "4e", 0.3098, 0.1408, 0.1584], ["H", "4e", 0.3257, 0.6517, 0.0221], ["H", "4e", 0.1738, 0.1339, 0.6675], ["H", "4e", 0.3609, 0.5607, 0.5386], ["H", "4e", 0.4225, 0.7037, 0.1936], ["H", "4e", 0.4056, 0.1623, 0.6657], ["H", "4e", 0.4651, 0.5652, 0.137], ["Co", "2a", 0, 0, 0], ["C", "4e", 0.207, 0.5921, 0.2266], ["C", "4e", 0.2386, 0.2033, 0.0931], ["C", "4e", 0.281, 0.176, 0.6055], ["C", "4e", 0.3631, 0.6306, 0.1384], ["O", "4e", 0.0247, 0.2465, 0.9296], ["O", "4e", 0.381, 0.5722, 0.4288], ["Br", "4e", 0.1877, 0.562, 0.7456]], "relaxed_in": "r²SCAN+rVV10", "starting_structure": "a measured one from the Crystallography Open Database"}, "values": {"electron_mass_mₑ": "over 50", "electron_masses_by_direction_mₑ": {"at 8° from the normal to the bc plane": "over 50", "at 8° from c": "over 50", "along b": "over 50"}, "electron_density_of_states_mass_mₑ": 16, "effective_density_of_conduction_states_at_300_K_per_cm3": 1.6e+21, "conduction_bottom_at": "Γ", "distance_to_the_next_conduction_band_of_its_spin_eV": 1.32, "hole_mass_mₑ": "over 50", "hole_masses_by_direction_mₑ": {"at 4° from a": "over 50", "at 4° from the normal to the ab plane": "over 50", "along b": "over 50"}, "hole_density_of_states_mass_mₑ": 20, "effective_density_of_valence_states_at_300_K_per_cm3": 2.2e+21, "valence_top_at": "Γ", "distance_to_the_next_valence_band_of_its_spin_eV": 0.0}, "ground_state": {"method": "r²SCAN+rVV10", "program": "dft", "energy_above_hull_meV_per_atom": 336, "magnetic_order": "antiferromagnetic", "kind_of_order_is_decided_in_this_method": false}, "notes_on_the_results": {"notes": ["Electrons, whose edge lies at Γ: 130 mₑ at 8° from the normal to the bc plane, 410 at 8° from c and 2000 along b, with a harmonic mean of 290. Their density-of-states mass, with all bands and valleys, is 16.3 mₑ. At the edge's own wavevector, the next band of its spin lies 1.36 eV higher. Among the states within 0.1 eV of the edge, that vertical distance falls to about 1.32 eV.", "Holes, whose edge lies at Γ: 75 mₑ at 4° from a, 290 at 4° from the normal to the ab plane and 330 along b, with a harmonic mean of 150. Their density-of-states mass, with all bands and valleys, is 19.7 mₑ. At the edge's own wavevector, the next band of its spin lies 0.05 eV lower. Among the states within 0.1 eV of the edge, that vertical distance falls to zero.", "The gap of these bands, 1.69 eV, is well under HSE06's, 4.07, but HSE06 can overstate the gaps of such compounds, so either may be the nearer.", "The interpolation failed our checks on a uniform k-mesh of 72 points, so these masses are from one of 180, with any finer points near the band edges.", "The remaining notes are on the crystal's structure and ground state.", "The crystal's relaxation moved far from the starting structure.", "Its volume ends 7% smaller than in the measured structure from which it began. The calculation leaves out thermal and zero-point expansion.", "The magnetic order is undecided, since the lowest states are too close to rank with confidence. The spins lie 7.4 Å or more apart and hardly couple, so they would be paramagnetic at all but the lowest temperatures."], "on_the_method": {"known_error": "We have no test on magnets or on crystals of molecules or on bands as narrow as its electrons' and holes', whose masses depend strongly on the functional, and whose real carriers often hop as small polarons."}}, "run_times": {"this_property": ["r²SCAN+rVV10 single point with band energies, 10 runs (78 atoms, 60 k-points, spin-polarised): from 73 s (bands at 1 k-point) to 12 min (bands at 320 k-points) on 16 vCPUs (Intel Xeon), summing to 52 min.", "BoltzTraP2, band interpolation and Boltzmann transport, 2 runs (78 atoms, 10 bands): 3 s (37 irreducible k-points) and 4 s (105 irreducible k-points) on 4 vCPUs (Intel Xeon).", "Together these used 14 vCPU-hours."]}}